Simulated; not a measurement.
{"material": "amorphous Si₆₆B₃₄ oxynitride with 60% N", "nominal_atomic_percent": {"B": 14.12, "N": 35.08, "O": 23.39, "Si": 27.41}, "how_its_cells_were_made": "The learned potential PET-MAD-S 1.6 cooled 6 melts of about 100 atoms (starting temperature 3800 to 4400 K) at 110 to 120 K/ps, with its pressure corrected to DFT's, to 45% of their starting temperature, and then to 300 K in a few ps. VASP, in r²SCAN+rVV10 without spin, then relaxed each glass's atoms and volume at 0 K. Springs kept the hot anions from pairing. So fast a quench leaves more disorder than a real glass has, and the composition may really crystallise or unmix.", "cell": "Number 1 of 6. One cell's values scatter about the glass's.", "atoms_in_the_cell": {"B": 14, "N": 36, "O": 23, "Si": 28}, "structure": {"method": "A learned potential's quench, last relaxed in r²SCAN+rVV10 by our DFT code.", "cubic_cell_side_angstrom": 10.805, "positions_angstrom": {"B": [[1.97, 9.69, 7.04], [7.13, 1.89, 2.54], [2.72, 7.36, 0.42], [4.73, 7.3, 7.51], [2.2, 7.08, 7.62], [4.6, 5.38, 0.73], [10.2, 4.02, 8.27], [8.62, 6.86, 10.51], [9.29, 4.53, 10.47], [8.29, 5.34, 1.84], [4.79, 1.22, 3.04], [1.37, 4.79, 7.09], [7.0, 7.07, 8.78], [2.23, 3.49, 5.06]], "N": [[0.44, 3.73, 7.36], [4.46, 0.87, 1.69], [7.35, 7.55, 10.15], [4.16, 0.81, 4.29], [2.57, 8.5, 1.52], [6.08, 1.76, 3.47], [2.37, 10.23, 5.73], [7.0, 9.54, 8.3], [9.92, 7.34, 10.04], [9.28, 4.88, 2.8], [4.67, 8.01, 6.29], [10.66, 0.46, 9.43], [7.02, 1.47, 1.11], [2.3, 0.34, 0.15], [1.27, 6.02, 7.91], [3.87, 6.53, 0.11], [0.29, 9.58, 0.8], [4.88, 5.7, 4.25], [3.59, 8.25, 4.11], [6.51, 7.58, 4.05], [1.95, 8.21, 6.81], [2.18, 10.28, 8.25], [8.7, 3.17, 10.47], [6.14, 0.88, 6.43], [8.46, 2.41, 2.65], [8.66, 5.57, 0.44], [1.46, 7.1, 10.57], [5.68, 6.72, 8.41], [8.18, 1.12, 8.48], [9.97, 3.61, 4.91], [4.64, 1.92, 10.23], [5.47, 4.82, 10.55], [10.34, 4.77, 9.5], [2.75, 3.58, 3.72], [1.85, 0.61, 2.91], [1.62, 2.17, 5.32]], "O": [[9.8, 1.04, 1.01], [0.31, 2.86, 2.52], [6.67, 10.2, 4.19], [3.49, 6.89, 8.14], [4.35, 4.72, 1.88], [9.57, 9.65, 7.65], [7.65, 5.26, 4.91], [5.94, 10.15, 10.63], [10.25, 1.27, 6.7], [6.47, 3.09, 8.73], [8.04, 7.17, 7.84], [8.94, 3.62, 7.9], [2.49, 2.78, 1.17], [8.97, 8.76, 3.49], [9.99, 6.61, 4.66], [0.96, 8.33, 3.75], [2.17, 4.61, 5.93], [10.39, 7.25, 1.94], [4.03, 4.35, 8.69], [8.54, 9.87, 10.65], [8.07, 8.84, 5.84], [7.03, 5.61, 2.29], [2.43, 6.16, 2.99]], "Si": [[8.25, 8.73, 7.4], [5.65, 0.83, 0.45], [6.9, 0.32, 7.69], [9.73, 0.43, 8.0], [8.02, 2.77, 8.93], [7.55, 8.88, 4.33], [9.23, 5.17, 4.51], [7.17, 9.26, 10.02], [10.26, 7.75, 3.49], [6.57, 5.87, 3.83], [8.58, 2.08, 0.96], [3.38, 1.59, 0.56], [9.75, 3.29, 3.21], [0.1, 2.63, 6.06], [0.4, 6.26, 9.43], [4.51, 5.83, 9.41], [3.6, 5.03, 3.27], [2.48, 0.69, 4.62], [4.94, 7.4, 4.68], [5.82, 0.7, 4.83], [9.95, 10.59, 0.06], [3.15, 8.71, 5.67], [1.85, 2.44, 2.64], [2.37, 7.79, 3.05], [1.49, 0.07, 9.51], [1.82, 10.16, 1.51], [5.12, 3.45, 9.59], [0.12, 7.89, 0.53]]}}, "density": {"method": "The volume that VASP's r²SCAN+rVV10 gave after the learned potential's quench.", "known_error": "It was 4% from the measured density (root mean square) in 45 oxide glasses and dense films.", "g_per_cm3": 2.38}, "thermal_conductivity": {"method": "Calculated by the harmonic theory of Allen and Feldman, in r²SCAN+rVV10 without spin, by our plane-wave PAW DFT code. That relaxed the cell's atoms again at its volume, to 0.003 eV/Å, and found its force constants by perturbation theory, at 500 eV and Γ. They were interpolated to 4×4×4 wavevectors, with the long-ranged forces of the Born charges. A mode's diffusivity sums its couplings to the others by the heat flux, and we gave that sum's delta function a Gaussian's standard deviation of 2 meV, which is four spacings of the lower half of the modes. The modes have Bose–Einstein statistics, and the structure is frozen at every temperature. Anharmonicity, the long free paths of sound waves, any electrons' heat and a film's interfaces are left out.", "known_error": "It usually reads low, and it failed its check on films. For about 55 bulk oxide glasses at room temperature, it gave a median 0.8 of the measured value, and 0.65 to 1.1 for eight in ten. About a quarter of those were measured as diffusivities, which we multiplied by our own heat capacities. For 19 oxide and nitride films the median was 0.8 too, but that range was 0.5 to 1.6, and it predicted the changes between one laboratory's films no better than assuming none. In–Zn and In–Ga–Zn oxides read 0.45 to 0.75, and no oxide of Hf or Zr could be checked. Other temperatures are nearly unchecked, and the cold values can be much lower still, as Si₃N₄'s was at 100 K.", "at_300_k_w_per_m_k": 0.979, "along_x_y_and_z_at_300_k_w_per_m_k": [1.04, 0.886, 1.01], "by_temperature_w_per_m_k": {"100 K": 0.39, "150 K": 0.596, "200 K": 0.756, "250 K": 0.881, "300 K": 0.979, "400 K": 1.12, "500 K": 1.21, "600 K": 1.27}}, "dielectric_response": {"method": "Perturbation theory in r²SCAN+rVV10 by our DFT code, on a shifted 2×2×2 mesh, with the ions' part from the harmonic modes at Γ. One soft mode can dominate that part in a cell.", "known_error": "These weren't themselves checked against measurements. In 356 oxide cells both constants were a median 2% above those of a method in VASP, whose static constant erred by about 25% against measured oxides. That one was 1.6 to 1.8 times too high for five of nine films with much La or Zr, and only 0.4 to 0.6 of the four highest measured constants, those of Nb₂O₅, SrTa₂O₆, LaLuO₃ and a bismuth borate.", "electronic_dielectric_constant": 3.03, "static_dielectric_constant": 5.38, "mean_born_charges_e": {"B": 2.1, "N": -2.13, "O": -1.78, "Si": 3.16}}, "run_times": ["r²SCAN+rVV10 relaxation, perturbation theory with a field and Allen–Feldman sums in our DFT code (101 atoms): 308 s on 16 vCPUs (AMD EPYC)."]}